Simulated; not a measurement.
{"formula": "La3GaO6", "space_group": "Cmc2_1", "property": "electronic permittivity and Born charges", "method": {"name": "HSE06 perturbation theory, with the ions held, on the structure from r²SCAN", "program": "dft", "known_error": "In our tests of HSE06 on 19 crystals without moments, the electronic permittivity was typically 2% from the measured one, and at worst 35% too low."}, "notes": ["Those differ slightly, which adds to the error of any difference between the runs, and can by itself fail a check.", "The indices and the reflectance, at normal incidence, hold well below the gap and above the vibrations, and the polarisability is by Clausius and Mossotti's relation. A single permittivity is a mean over directions, and the single index and the reflectance follow from the mean electronic permittivity. The principal indices are listed lowest first, and the birefringence is their spread.", "Tensors have x along a and y in the plane of a and b, and a Born tensor is that of the atom at its site's listed position, with a row for each direction of the field. An element's sites are numbered in the structure's order.", "The structure's stability wasn't tested in HSE06.", "The remaining notes are on the crystal's structure and ground state.", "The gap in r²SCAN is typically 20 to 30% too narrow, by our tests."], "caution": "Some of these results are doubtful; see the notes after them.", "values": {"electronic_permittivity": 3.78, "refractive_index": 1.94, "principal_refractive_indices": [1.936, 1.939, 1.958], "birefringence": 0.022, "reflectance_below_the_gap": 0.103, "electronic_polarisability_Å3_per_formula_unit": 18.1, "electronic_permittivity_tensor": [[3.76, 0, 0], [0, 3.75, 0], [0, 0, 3.83]], "born_charges_e": [{"site": "La1", "mean": 3.94, "tensor": [[3.83, 0, 0], [0, 3.95, -0.19], [0, -0.15, 4.04]]}, {"site": "La2", "mean": 4.04, "tensor": [[4.15, 0.38, 0.22], [0.32, 4.01, -0.05], [0.16, -0.07, 3.98]]}, {"site": "Ga", "mean": 2.66, "tensor": [[2.42, 0, 0], [0, 2.58, -0.08], [0, 0, 2.98]]}, {"site": "O1", "mean": -2.38, "tensor": [[-2.11, 0, 0], [0, -2.21, -0.02], [0, -0.06, -2.82]]}, {"site": "O2", "mean": -2.29, "tensor": [[-2.29, 0, 0], [0, -2.54, 0.16], [0, 0.22, -2.05]]}, {"site": "O3", "mean": -2.38, "tensor": [[-2.33, 0.32, 0.07], [0.35, -2.58, -0.29], [0.18, -0.3, -2.22]]}, {"site": "O4", "mean": -2.63, "tensor": [[-2.74, -0.08, -0.17], [-0.07, -2.32, -0.17], [-0.15, -0.15, -2.83]]}]}, "structure": {"cell": {"a": 9.404, "b": 11.829, "c": 5.684}, "sites": [["La", "4a", 0, 0.1053, 0], ["La", "8b", 0.1937, 0.3929, 0.0375], ["Ga", "4a", 0, 0.3085, 0.5752], ["O", "4a", 0, 0.286, 0.2537], ["O", "4a", 0, 0.4547, 0.6992], ["O", "8b", 0.1516, 0.2402, 0.7365], ["O", "8b", 0.159, 0.0114, 0.2719]], "relaxed_in": "r²SCAN", "starting_structure": "a calculated one from the Materials Project"}, "ground_state": {"method": "r²SCAN", "program": "dft", "energy_above_hull_meV_per_atom": 0, "magnetic_order": "none"}, "notes_on_the_results": {"notes": ["The field's k-mesh was a little too coarse. So HSE06's response is corrected by two thirds of the change that r²SCAN shows from that mesh to a converged one, since HSE06's electronic permittivity changed by about that share in our tests. Uncorrected, the mean electronic permittivity is 3.74."]}, "run_times": {"this_property": ["HSE06 single point (20 atoms, 8 k-points): 22 s on 16 vCPUs (AMD EPYC).", "HSE06 DFPT permittivity and Born charges with their ground state (20 atoms, 8 k-points): 4.6 min on 16 vCPUs (AMD EPYC).", "r²SCAN DFPT permittivity and Born charges with their ground state (20 atoms, 8 k-points): 2.5 min on 4 vCPUs (AMD EPYC).", "r²SCAN DFPT permittivity and Born charges with their ground state (20 atoms, 32 k-points, further k-points of its own for the field's response): 18 s on 16 vCPUs (AMD EPYC).", "Together these used 94 vCPU-minutes."]}}